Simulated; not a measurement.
{"formula": "Ba4RhSb", "space_group": "C2/c", "property": "electric field gradients and quadrupole couplings", "method": {"name": "r²SCAN", "program": "dft", "known_error": "These runs use the DFT code's usual PAW data, as the ground state did."}, "notes": ["The gradients are for atoms at rest. Vzz is the tensor's principal value of largest size. A coupling is the size of eQVzz/h, for the isotope's tabulated quadrupole moment Q (Stone, IAEA, INDC(NDS)-0833, 2021). A site's number counts its element's sites in the structure's order.", "Spin–orbit coupling is left out, which can move the gradients at and beside Sb. In our tests it moved some heavy elements' by next to nothing, and Bi's in Bi₂Se₃ by over half.", "The gradients are those of the magnetic state, whose order, uneven filling of the orbitals or slight distortion can give a site a gradient or an asymmetry that the structure's symmetry forbids. Where it makes a site's atoms differ, the largest is given. An NQR line leaves out the hyperfine field of that order, which would split it."], "caution": "Some of these results are doubtful; see the notes after them.", "structure": {"cell": {"a": 10.412, "b": 15.218, "c": 7.646, "beta": 123.95}, "sites": [["Ba", "8f", 0.1148, 0.1744, 0.0846], ["Ba", "8f", 0.2256, 0.4459, 0.2941], ["Rh", "4e", 0, 0.9966, 0.25], ["Sb", "4e", 0, 0.6331, 0.25]], "relaxed_in": "r²SCAN", "starting_structure": "a calculated one from the Alexandria database"}, "values": {"sites": {"Ba1": {"Vzz_1e21_V_per_m2": 4.5, "asymmetry": 0.89, "isotope": "137Ba", "quadrupole_coupling_size_MHz": 25.7, "highest_NQR_line_MHz": 14.4}, "Ba2": {"Vzz_1e21_V_per_m2": -9.28, "asymmetry": 0.86, "isotope": "137Ba", "quadrupole_coupling_size_MHz": 52.9, "highest_NQR_line_MHz": 29.6}, "Rh": {"Vzz_1e21_V_per_m2": 6.35, "asymmetry": 0.04}, "Sb": {"Vzz_1e21_V_per_m2": 6.05, "asymmetry": 0.78, "Vzz_axis": "at 70° to its shortest bond (to Ba)", "isotope": "121Sb", "quadrupole_coupling_size_MHz": 79.5, "highest_NQR_line_MHz": 21.8}}}, "ground_state": {"method": "r²SCAN", "program": "dft", "energy_above_hull_meV_per_atom": 99, "magnetic_order": "ferromagnetic", "kind_of_order_is_decided_in_this_method": false}, "notes_on_the_results": {"notes": ["By Löwdin's projections in the DFT code, Sb's p orbital along the axis of Vzz holds 1.31 electrons, and the two across it 1.31 each on average. These counts move charge from anions to cations, so they compare only between sites with like neighbours, and to about 0.03 electron. In our tests an imbalance of under 0.2 electron followed the gradient poorly.", "At Ba1, Ba2 and Rh, a coarser mesh of k-points may change the gradient by up to a quarter, or by 0.04 × 10²¹ V/m² where it is small.", "Where the asymmetry is near 1, Vzz's sign and axis say little.", "The remaining notes are on the crystal's structure and ground state.", "The magnetic order is undecided, since no order with opposed spins was tried. DFT often gives a metal weak moments that the real one lacks, so this one's may not be real."]}, "run_times": {"this_property": ["r²SCAN single point with electric field gradients (12 atoms, 360 k-points, spin-polarised): 6.5 min on 16 vCPUs (Intel Xeon).", "r²SCAN single point with electric field gradients on a coarser k-mesh as a check (12 atoms, 192 k-points, spin-polarised): 8.2 min on 4 vCPUs (Intel Xeon).", "r²SCAN single point, 2 runs (12 atoms, 192 k-points, spin-polarised): 1.8 to 2.3 min each on 16 vCPUs (AMD EPYC).", "Together these used 3.4 vCPU-hours."]}}